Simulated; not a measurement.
{"formula": "HgZn2Te3", "space_group": "Cc", "property": "point defect", "of": {"defect": "Zn on Hg's site"}, "method": {"name": "HSE06 supercell at one k-point, with the atoms held where r²SCAN+rVV10 left them after a search in PBEsol, and corrected for its size", "program": "VASP 6.6.1, with our DFT code for the band gap and the permittivities, and pydefect 0.10.1 for the correction"}, "notes": ["Charges from +2 to −2 were calculated, in a supercell of 48 atoms whose images lie 11.6 Å apart. There, at one mean-value k-point, away from Γ, VASP relaxed 15 defect structures with PBEsol, and then, with r²SCAN+rVV10, the best at each charge that the defect held. A relaxation stops, often at its first step in the second functional, once it is predicted to gain under 4 meV more in the first or 8 meV in the second, and that gain is counted. One that runs out of steps may have up to 50 meV left. The size correction (after Kumagai and Oba) uses a static permittivity of 13.3 to 13.6 by axis.", "An electron that might trap itself beside it wasn't sought. Only the nearest neighbours are listed, so longer bonds may be left out.", "The remaining notes are on the crystal's structure and ground state.", "Without spin–orbit coupling, a narrow gap in r²SCAN+rVV10 of a compound of Sb, Te, Hg or Tl can be too wide as well as too narrow.", "With spin–orbit coupling a gap in r²SCAN+rVV10 is usually too narrow, so it needn't be nearer the real one than the gap without."], "values": {"host_band_gap_eV": 1.44, "stable_charges": [0], "transition_levels": []}, "structure": {"cell": {"a": 7.609, "b": 13.22, "c": 7.603, "beta": 109.23}, "sites": [["Hg", "4a", 0, 0.0868, 0], ["Zn", "4a", 0.0021, 0.2538, 0.5027], ["Zn", "4a", 0.0018, 0.417, 0.0013], ["Te", "4a", 0.1088, 0.418, 0.3689], ["Te", "4a", 0.1344, 0.2604, 0.871], ["Te", "4a", 0.1372, 0.0925, 0.3911]], "relaxed_in": "r²SCAN+rVV10", "starting_structure": "a calculated one from the Alexandria database"}, "ground_state": {"method": "r²SCAN+rVV10", "program": "our DFT code", "energy_above_hull_meV_per_atom": 4, "magnetic_order": "none"}, "notes_on_the_results": {"notes": ["VASP then ran HSE06 on one of the defect's structures and on the perfect cell, with the atoms held. Those are the states that were stable in r²SCAN or might become so, and the hybrid hasn't tested any other charge. The valence-band top is the perfect cell's highest level, moved by r²SCAN's step from its k-point to the true top, and the gap of 1.4 eV is HSE06's by our DFT code. These values leave out spin–orbit coupling, which narrows the ground state's gap by 0.26 eV.", "The defect is neutral at every Fermi level, with no level found in the gap. No positive state was found to be stable in the gap. No negative state was found to be stable in the gap.", "Counting from the valence-band top, the study from r²SCAN+rVV10's energies, in the same gap, has no level in the gap.", "At a charge of 0, it has 4 Te at 2.67 Å, where Hg had 4 Te at 2.81 Å."], "on_the_method": {"known_error": "This sort of defect wasn't checked systematically, but donors' levels deeper than 0.1 eV were 0.3 eV from measured ones on average, and anion vacancies' 0.5 eV."}}, "run_times": {"this_property": ["Our DFT code, r²SCAN single point, 2 runs (12 atoms): 9 s (3×3×3 k-mesh) and 48 s (5×5×5 k-mesh) on 4 vCPUs.", "Our DFT code, r²SCAN single point with band energies (12 atoms, 4×4×4 k-mesh, bands at 94 k-points): 43 s on 4 vCPUs (Intel Xeon 6975P-C).", "Our DFT code, r²SCAN single point with band energies (12 atoms, 4×4×4 k-mesh, bands at 5 k-points): 3 s on one H100 GPU.", "Our DFT code, HSE06 single point (12 atoms, 36 k-points): 3.5 min on 16 vCPUs (Intel Xeon).", "Our DFT code, r²SCAN single point with band energies (12 atoms, 4×4×4 k-mesh, bands at 4 k-points): 14 s on 4 vCPUs (AMD EPYC 9R45).", "Our DFT code, r²SCAN DFPT Γ-point phonons, permittivity and Born charges with their ground state (12 atoms, 4×4×4 k-mesh, further k-points of its own for the field's response): 18 min on 4 vCPUs (Intel Xeon 6975P-C).", "pydefect, finite-size charge corrections, 12 runs: 2 s each on 4 vCPUs (AMD EPYC), summing to 24 s.", "Its runs, timed or not, include those on the perfect crystal, and the semilocal search for the defect's structures."]}}